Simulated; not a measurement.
{"formula": "MnCo2Ga3", "space_group": "P4/mmm", "property": "shifts of the vibrations at Γ with pressure", "method": {"name": "harmonic modes at Γ, from force constants by displacements in r²SCAN, in cells with 2% less and more volume, with the shape and atoms relaxed, in the same magnetic order", "program": "The DFT code, with our own scripts for the modes and their slopes", "known_error": "In our only test on a metal, Sb, the slope was nearly twice the measured one, while in 14 insulators without moments, half of 62 measured slopes, all under 10 cm⁻¹ per GPa, were met within 0.4."}, "notes": ["A Grüneisen parameter is −d ln ν/d ln V, and a slope is that times the frequency over the bulk modulus, both at zero pressure and 0 K.", "In our tests, two codes' Grüneisen parameters differed by up to 0.15 for lines above 170 cm⁻¹, and mostly by up to 0.4 for those from 90 to 150, and none under 90 was compared. For a line near 90 cm⁻¹ that pressure softens fast, they were −5.9 and −4.4.", "In our tests on 20 non-magnetic metals in r²SCAN, 1.5 times the k-points along each axis changed the highest line's Grüneisen parameter by 3% or less in 18, and by 10 and 14% in the other two.", "The k-points can move a metal's low modes far: in our tests a denser mesh raised one by half in one metal, and made a large imaginary one real in another.", "The remaining notes are on the crystal's structure and ground state.", "r²SCAN puts the magnetic metals Cr, Fe and Co too low in energy beside many of their compounds, so one that has been made can seem unstable, most of all where that element is among its competing phases.", "r²SCAN can give a metal moments that are too large, or that the real one lacks, and can choose the wrong order."], "caution": "Some of these results are doubtful; see the notes after them.", "structure": {"cell": {"a": 2.803, "c": 9.469}, "sites": [["Mn", "1a", 0, 0, 0], ["Co", "2g", 0, 0, 0.346], ["Ga", "1d", 0.5, 0.5, 0.5], ["Ga", "2h", 0.5, 0.5, 0.1894]], "relaxed_in": "r²SCAN", "starting_structure": "a calculated one from the Alexandria database"}, "values": {"highest_mode_slope_cm-1_per_GPa": 3.2, "highest_mode_gruneisen_parameter": 1.66, "least_gruneisen_parameter_of_modes_from_50_cm-1": 1.52, "modes": [{"frequency_cm-1": 109, "symmetry": "Eg", "allowed_in": "Raman", "gruneisen_parameter": 2.2, "slope_cm-1_per_GPa": 1.9, "kinetic_energy_and_motion": "Ga 65%, Co 35%"}, {"frequency_cm-1": 118, "symmetry": "Eu", "allowed_in": "infrared", "gruneisen_parameter": 2.1, "slope_cm-1_per_GPa": 2.0, "kinetic_energy_and_motion": "Mn 48%, Ga 35%, Co 17%"}, {"frequency_cm-1": 145, "symmetry": "A2u", "allowed_in": "infrared", "gruneisen_parameter": 2.3, "slope_cm-1_per_GPa": 2.6, "kinetic_energy_and_motion": "Mn 56%, Ga 23%, Co 22%"}, {"frequency_cm-1": 148, "symmetry": "A1g", "allowed_in": "Raman", "gruneisen_parameter": 1.7, "slope_cm-1_per_GPa": 2.0, "kinetic_energy_and_motion": "Ga 65%, Co 35%"}, {"frequency_cm-1": 179, "symmetry": "Eu", "allowed_in": "infrared", "gruneisen_parameter": 2.44, "slope_cm-1_per_GPa": 3.4, "kinetic_energy_and_motion": "Ga 64%, Mn 36%"}, {"frequency_cm-1": 198, "symmetry": "Eg", "allowed_in": "Raman", "gruneisen_parameter": 1.67, "slope_cm-1_per_GPa": 2.6, "kinetic_energy_and_motion": "Co 65%, Ga 35%"}, {"frequency_cm-1": 224, "symmetry": "A2u", "allowed_in": "infrared", "gruneisen_parameter": 2.78, "slope_cm-1_per_GPa": 4.9, "kinetic_energy_and_motion": "Ga 65%, Mn 30%"}, {"frequency_cm-1": 234, "symmetry": "Eu", "allowed_in": "infrared", "gruneisen_parameter": 1.52, "slope_cm-1_per_GPa": 2.8, "kinetic_energy_and_motion": "Co 53%, Ga 46%"}, {"frequency_cm-1": 240, "symmetry": "A1g", "allowed_in": "Raman", "gruneisen_parameter": 1.6, "slope_cm-1_per_GPa": 3.0, "kinetic_energy_and_motion": "Co 65%, Ga 35%"}, {"frequency_cm-1": 248, "symmetry": "A2u", "allowed_in": "infrared", "gruneisen_parameter": 1.66, "slope_cm-1_per_GPa": 3.2, "kinetic_energy_and_motion": "Ga 57%, Co 43%"}], "bulk_modulus_GPa": 128, "percent_change_of_axes_for_1_percent_of_volume": {"a": 0.34, "c": 0.33}}, "ground_state": {"method": "r²SCAN", "program": "dft", "energy_above_hull_meV_per_atom": 51, "magnetic_order": "antiferromagnetic"}, "notes_on_the_results": {"notes": ["If it's really a metal, free electrons largely hide the infrared lines.", "A separate calculation of its harmonic spectrum, by frozen waves, found no imaginary mode at its own wavevectors."]}, "run_times": {"this_property": ["r²SCAN relaxation in a fixed cell, 7 runs (12 atoms, 676 k-points, spin-polarised): from 19 s (4 steps) to 29 s (3 steps) on 16 vCPUs (AMD EPYC), summing to 2.6 min.", "r²SCAN finite-difference Γ-point phonons with their ground state, 3 runs (12 atoms, 676 k-points, spin-polarised): 16 min each on 16 vCPUs (AMD EPYC), summing to 47 min.", "Together these used 13 vCPU-hours."]}}